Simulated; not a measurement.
{"formula": "BaZnOSe", "space_group": "Cmcm", "property": "relaxed structure and formation energy", "method": {"name": "r²SCAN", "program": "dft", "known_error": "On compounds other than oxides and halides in our tests, it missed measured formation enthalpies by 0.06 eV per atom and volumes by 1.6% on average. Its competing phases and elements may have used one too. Put on one zero, their energies agreed within 0.13 meV per atom in nine of ten, but about one magnetic run in fifty ended in another state."}, "notes": ["A learned potential took the relaxation's first steps, and DFT finished it. No distortion of lower symmetry was looked for, except any that an order of spins or orbitals brings, so the crystal may be unstable against one.", "The hull is built from a list of measured and predicted phases of these elements, in the same method. Most of those were relaxed by a learned potential and then loosely by DFT, which in a few left the potential's cell as it was.", "The formation energy is relative to bcc Ba, hcp Zn, O₂ molecules and trigonal Se.", "The gap of an oxide of Zn, Cd, In or tetravalent Sn in r²SCAN is often half the real one."], "values": {"formation_energy_eV_per_atom": -1.988, "energy_above_hull_meV_per_atom": 25, "cohesive_energy_eV_per_atom": 4.21, "band_gap_eV": 2.41, "gap_is_direct": true, "least_direct_gap_eV": 2.41, "density_g_per_cm3": 5.91, "volume_Å3_per_atom": 20.92, "magnetic_order": "none", "dimensions_of_bonding": 3, "is_polar": false, "nearest_neighbours_Å": {"Zn–O": 1.98, "Zn–Se": 2.44, "Ba–O": 2.9}, "neighbours": {"Ba": "4 O at 2.90 Å, 2 Zn at 3.30 Å and 4 Se (2 at 3.32 and 2 at 3.39 Å) [1 more Se at 3.92 Å]", "Zn": "2 O at 1.98 Å (103° apart) and 2 Se at 2.44 Å [ZnO₂Se₂ tetrahedron, angles 103 to 114°]", "O": "2 Zn at 1.98 Å (180° apart) and 4 Ba at 2.90 Å", "Se": "2 Zn at 2.44 Å (114° apart) and 4 Ba (2 at 3.32 and 2 at 3.39 Å)"}, "shortest_distances_of_other_pairs_Å": {"Zn–Zn": 3.96}, "lowest_mixture_of_other_formulas": [{"formula": "BaSe", "space_group": "Fm-3m", "share_of_atoms": 0.5, "formation_energy_eV_per_atom": -2.389, "structure_is_from": "the Materials Project"}, {"formula": "ZnO", "space_group": "P6_3mc", "share_of_atoms": 0.5, "formation_energy_eV_per_atom": -1.636, "structure_is_from": "the Materials Project"}], "energy_above_that_mixture_meV_per_atom": 25}, "structure": {"cell": {"a": 4.082, "b": 13.255, "c": 6.187}, "sites": [["Ba", "4c", 0, 0.3977, 0.25], ["Zn", "4c", 0, 0.0932, 0.25], ["O", "4a", 0, 0, 0], ["Se", "4c", 0, 0.6934, 0.25]], "relaxed_in": "r²SCAN", "before_relaxation": {"source": "a calculated one from the Open Quantum Materials Database", "space_group": "Cmcm", "cell": {"a": 4.093, "b": 13.396, "c": 6.219}, "sites": [["Ba", "4c", 0, 0.3976, 0.25], ["Zn", "4c", 0, 0.0947, 0.25], ["O", "4a", 0, 0, 0], ["Se", "4c", 0, 0.6953, 0.25]]}}, "notes_on_the_results": {"notes": ["Through its 4 O and 4 Se, Ba shares faces with 2 Ba, edges with 6 Ba and 7 Zn, and corners with 6 Ba and 2 Zn. Through its 2 O and 2 Se, Zn shares edges with 7 Ba, and corners with 2 Ba and 4 Zn (Zn–O/Se–Zn 114 to 180°).", "Another structure of this formula, one from OQMD in space group P6_3mc, lies 14 meV per atom above the crystal.", "No moments survive from a start with parallel spins.", "The band gap is direct, at Γ."]}, "run_times": {"relaxation_and_ground_state": ["The learned potential PET-MAD, first guess at the structure, which DFT may not use (8 atoms): 9 s on 4 vCPUs (Intel Xeon).", "r²SCAN single point, 2 runs (8 atoms): 13 s (72 k-points, spin-polarised) and 13 s (216 k-points) on 4 vCPUs (AMD EPYC).", "r²SCAN relaxation (8 atoms, 72 k-points, 6 steps): 14 s on 4 vCPUs (AMD EPYC).", "r²SCAN single point with band energies, 2 runs (8 atoms, 72 k-points): 9 s (bands at 4 k-points) and 12 s (bands at 82 k-points) on 4 vCPUs (AMD EPYC).", "Together these used 4.7 vCPU-minutes."]}}